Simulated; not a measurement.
{"formula": "InAl7N8", "space_group": "Cm", "property": "point defect", "of": {"defect": "Dy on In's site"}, "method": {"name": "HSE06 supercell at one k-point, with the atoms relaxed from where r²SCAN left them after a search in PBEsol, and corrected for its size, with r²SCAN's changes of energy in a larger supercell of 128 atoms, with the 4f electrons of Dy held in the core, as many as Dy³⁺ has", "program": "VASP 6.6.1, with our DFT code for the band gap and the permittivities, and pydefect 0.10.1 for the correction", "known_error": "This sort of defect wasn't checked systematically, but donors' levels deeper than 0.1 eV were 0.3 eV from measured ones on average, and anion vacancies' 0.5 eV; any level at which the 4f shell of Dy gains or loses an electron is missing, and so is any charge that needs one; it binds localised holes less deeply than our study in r²SCAN, by up to 2 eV in the widest gaps; those tests had no larger supercell and no relaxation in the hybrid."}, "notes": ["Charges from +2 to −2 were calculated, in a supercell of 64 atoms whose images lie 9.8 Å apart. There, at one mean-value k-point, away from Γ, VASP relaxed 22 defect structures with PBEsol, and then, with r²SCAN, the best at each charge that the defect held. A relaxation stops, often at its first step in the second functional, once it is predicted to gain under 4 meV more in the first or 8 meV in the second, and that gain is counted. One that runs out of steps may have up to 50 meV left. The size correction (after Kumagai and Oba) uses a static permittivity of 8.2 to 9.5 by axis.", "The 4f electrons of Dy are held in the core, so any band edge, level or trapping that they would bring is left out.", "An electron that might trap itself beside it wasn't sought. Only the nearest neighbours are listed, so longer bonds may be left out.", "The remaining notes are on the crystal's structure and ground state.", "The gap in r²SCAN is typically 20 to 30% too narrow, by our tests."], "caution": "Some of these results are doubtful; see the notes after them.", "structure": {"cell": {"a": 10.17, "b": 6.314, "c": 7.463, "beta": 132.77}, "sites": [["In", "2a", 0, 0, 0], ["Al", "2a", 0.0872, 0, 0.6678], ["Al", "2a", 0.5007, 0, 0.0077], ["Al", "2a", 0.5767, 0, 0.6676], ["Al", "4b", 0.2497, 0.2528, 0.5039], ["Al", "4b", 0.3372, 0.2498, 0.1753], ["N", "2a", 0.2086, 0, 0.0022], ["N", "2a", 0.277, 0, 0.6696], ["N", "2a", 0.6919, 0, 0.0059], ["N", "2a", 0.7505, 0, 0.6437], ["N", "4b", 0.0273, 0.2674, 0.1858], ["N", "4b", 0.4389, 0.2528, 0.5055]], "relaxed_in": "r²SCAN", "starting_structure": "an ordered model of a disordered alloy, made by putting other elements into a structure from the Materials Project or the Crystallography Open Database and relaxing it with the learned potential PET-OMat"}, "values": {"host_band_gap_eV": 4.55, "stable_charges": [1, 0], "transition_levels": [{"charges": "+1/0", "above_valence_band_eV": 0.32, "below_conduction_band_eV": 4.23}], "capture_of_a_carrier": {"charge_before": 1, "captures": "electron", "zero_phonon_line_eV": 4.23, "relaxation_energy_eV": 0.77, "mean_phonon_energy_meV": 71, "huang_rhys_factor": 10.8, "classical_barrier_to_nonradiative_capture_eV": 3.92, "emission_peak_if_radiative_eV": 3.46, "emission_width_at_300_K_eV": 0.58}}, "ground_state": {"method": "r²SCAN", "program": "our DFT code", "energy_above_hull_meV_per_atom": 46, "magnetic_order": "none"}, "notes_on_the_results": {"notes": ["VASP then relaxed the perfect cell and four of the defect's structures in HSE06, on the same lattice. The perfect cell's atoms moved by up to 0.01 Å, which gained 0.01 eV, and the defect's structures were given the same moves beforehand. The valence-band top is the perfect cell's highest level, moved by r²SCAN's step from its k-point to the true top. The gap of 4.55 eV is HSE06's by our DFT code on r²SCAN's structure, plus the 0.02 eV by which relaxing widened it at the cell's k-point.", "With r²SCAN, VASP also relaxed the states that are stable or nearly so in a larger supercell, of 128 atoms whose images lie 12.0 Å apart, and corrected them likewise. That changed their energies by −0.02 eV at +1 and +0.04 eV at 0. HSE06 wasn't run in that cell, and its energies at those charges are given the same changes.", "As the Fermi level rises through the gap, the defect's charge goes from +1 to 0. (+1/0) lies 0.32 eV above the valence-band top and 4.23 eV below the conduction-band bottom. No negative state was found to be stable in the gap.", "Counting from the valence-band top, the study from r²SCAN's energies, in HSE06's gap of 4.53 eV on r²SCAN's structure, has (+1/0) at 0.60 eV. That study's energy at a charge of +1 isn't plain r²SCAN's, whose self-interaction tends to spread a carrier. The trapped hole's energy is taken from its orbital, as calculated in the same structure without that carrier.", "At a charge of 0, it has 4 N at 2.13 to 2.19 Å, where In had 4 N at 2.07 to 2.10 Å. At a charge of +1, with one unpaired electron and 53% of the atoms' spin on one N, it has 4 N at 2.12 to 2.21 Å, where In had 4 N at 2.07 to 2.10 Å.", "The defect's own relaxation in HSE06 gained 0.01 eV at +1 and 0.00 eV at 0. With self-interaction taken out, the study in r²SCAN traps a hole 0.60 eV from the valence-band top, at a charge of +1. Methods can differ by half an eV or more on such a carrier, even on one structure.", "At a charge of +1 the defect can capture an electron from the conduction-band bottom, which frees 4.23 eV. The atoms then move, by 1.9 amu^½ Å in mass-weighted distance, and give 0.77 eV to phonons, so the emission peaks at 3.46 eV. Of that relaxation, 0.21 eV is the correction for the cell's size, mostly for the ions' polarisation beyond it. The motion and its forces are only those within the cell. By the forces that set off that motion, the phonons' mean energy is 71 meV, and so the Huang–Rhys factor is 11. That makes the band 0.55 eV wide at half its height in the cold, and 0.58 eV at 300 K. The two states' parabolas cross 3.9 eV up, which is the classical barrier to capture without light. Any error in HSE06's gap passes into these energies. Stiff modes rule the phonons' mean energy, so the Huang–Rhys factor is a lower bound. This isn't the light of a transition within Dy's own d or f shells, which wasn't calculated. In our one test, HSE06 put the emission of C in GaN 0.6 eV too low.", "These further numbers aren't settled. A state at a charge of +2 isn't counted, since a carrier is held only weakly or loosely, and a distortion that wasn't calculated might trap it. If it is counted, then by HSE06's own states, at +2, +1 and 0, the uncounted state at a charge of +2 misses being stable by 1.16 eV.", "HSE06 often makes so wide a gap too narrow, by a few tenths of an eV or, in the widest, by over 2 eV, so levels may lie further from one edge or both than is given, and one just inside the true gap may be missed."]}, "run_times": {"this_property": ["Our DFT code, r²SCAN single point (16 atoms, 63 k-points): 10 s on 4 vCPUs (AMD EPYC).", "Our DFT code, HSE06 single point (16 atoms, 32 k-points): 27 s on 16 vCPUs (AMD EPYC).", "Our DFT code, r²SCAN single point with band energies (16 atoms, 108 k-points, bands at 4 k-points): 10 s on 4 vCPUs (AMD EPYC).", "Our DFT code, r²SCAN DFPT Γ-point phonons, permittivity and Born charges with their ground state (16 atoms, 63 k-points, 63-point k-mesh for the density and further k-points of its own for the field's response): 34 s on 16 vCPUs (Intel Xeon).", "pydefect, finite-size charge corrections, 33 runs: 1 to 4 s each on 4 vCPUs, summing to 75 s.", "Its runs, timed or not, include those on the perfect crystal, and the semilocal search for the defect's structures."]}}